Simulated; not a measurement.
{"step": "Ru(CO)2* → Ru(CO)* + CO*", "covered_by": "CO*, 8 in the cell, or 7.9 a nm²", "face": "Ru(0001)", "about": "Part of a network of reactions for the thermal atomic layer deposition of Ru on itself. The slab was cut from the crystal at rev-vdW-DF2's lattice (a = 2.711, c = 4.276 Å), and is 6.4 Å thick, with its lowest 50% of atoms held. In rev-vdW-DF2's tests of this slab with Cl, CO and an adatom, a finer k-mesh than the energies' moved an energy of adsorption by up to 0.01 eV (0.5%), a wider cell (where the site was the same) by 0.01 eV (0.6%), and more held layers by 0.07 eV (3.3%), where the percentages are of those energies' mean size.", "method": "Plane-wave PAW DFT in our DFT code. rev-vdW-DF2 made the structures and vibrations, from starts that learned potentials proposed, and r²SCAN+rVV10, optB88-vdW and RPBE are single points on those structures. optB88-vdW is close kin to rev-vdW-DF2, so their agreement shows little. RPBE has no dispersion, so it binds large fragments too weakly, to the slab and to each other. A star marks what is adsorbed. Energies are electronic, with no zero-point energy unless they say so. PET-MAD ran with D3 dispersion. The slab is Ru64, with its lowest 32 atoms held, in a cell of 1.02 nm² by 25 Å, with a dipole correction. Its k-mesh is 2×2 shifted for structures and 3×3 shifted for energies, which are extrapolated from a Gaussian smearing of 0.2 eV. Each energy had a search for lower electronic states. rev-vdW-DF2's also tested for a magnet, and the other methods have spin only where it found one. In a bond or a structure the slab's atoms are marked (s) and the layer's (l), and z is from the slab's highest atom under the layer alone. Atoms count as bonded within 1.22 times the sum of their covalent radii plus 0.1 Å, and hollows of different stacking aren't told apart. Wavenumbers are with the slab held still, so by the reduced mass the stretch of a bond to one of its atoms is too low, by up to about half where that atom is much the lighter. The layer is held still too, so the stretch of a heavy atom's bond to one of its light atoms can be several times too low. The layer's copies are spectators, and whatever the equation names is added to them. Every structure has that same count, which stay whole on the slab but are arranged anew, and its energy is taken against the layer alone, as its own search arranged it, which needn't be the lowest way. What is added can squeeze the spectators into the rest of a small cell, which can cost more than on a wide face at this coverage. Only a metal atom that is added, bare or in a complex, may bond to spectators, and not if one of its ligands is their like. Any other bond to one counts as another species, and so as another step. Whether such a layer would form, or last at a process's temperature, isn't tested here. Each reactant and product is at its lowest found, in a cell of its own with the whole layer.", "the_layer_alone_in_rev-vdW-DF2": {"copies_by_their_bonds": {"C to 1 Ru": 8}}, "search": "The learned potential PET-MAD began 18 scans and 40 guesses with the bonds half made, tried tops in 112 further arrangements of the spectators, and refined the lowest. DFT tried 2 of its lowest paths, and a lower one may exist. Moves between sites, of the spectators too, are taken to be faster than the step.", "known_errors": ["Against 15 barriers of small molecules on Ru, Rh, Ir and NiAl, derived from measurements (three are those of functionals that match molecular beams, one of them RPBE), the mean absolute error was 0.41 eV (46% of the mean size) in rev-vdW-DF2, 0.50 (55%) in r²SCAN+rVV10, 0.35 (39%) in optB88-vdW and 0.16 (18%) in RPBE. On average rev-vdW-DF2 put the 7 from the gas 0.56 eV (77%) too low, the 5 splittings on the surface 0.29 eV (31%) too low and the 3 recombinations 0.28 eV (22%) too high. In rev-vdW-DF2, 29 differences between them of over 0.2 eV (0.87 on average) were 58% off, and 86% had the right sign. So rev-vdW-DF2 missed our pass mark (0.2 eV and 25%, with differences under 50% off and 85% right in sign). RPBE met it. Trends between faces are barely tested. No measured case had a halogen, a precursor or a large ligand, or was on Mo or a silicide.", "In all 26 whole reactions that were checked against tabulated enthalpies (of metal halides, carbonyls and RuO₄), all four methods put the way from the gaseous precursor to the film too far uphill, by a mean 1.6 to 1.9 eV a molecule (47% to 57% of the mean size). Their spread doesn't show this error, and how it's shared among the steps is unknown.", "That check is of clean faces. Among spectators only two values were checked, water's binding among O on Ru and CO's barrier to burning among O on Rh (with 0.44 of a layer, against the measured 0.5), and the mean absolute error was 0.18 eV (20% of the mean size) in rev-vdW-DF2, 0.33 (37%) in r²SCAN+rVV10, 0.18 (21%) in optB88-vdW and 0.27 (30%) in RPBE. These are too few for a pass.", "A lower arrangement may exist. A fragment that is no step's reactant has seldom had such a start.", "Of 161 random states and tops on covered faces, a search twice as long from another seed found one lower by over 0.1 eV for 29 (18%), by 1.12 eV at most, and only a higher one for 25. It found one for 1 of the 2 that had none.", "In 14 random cases with no spin in the narrower cells, VASP's r²SCAN+rVV10 gave the saddles' heights over their two ends within 0.008 eV of this program's on average (1.0% of their mean size), and 0.04 eV at worst."], "outcome": "The top is a saddle that was converged on DFT's forces, with a negative curvature along its mode. DFT relaxations from its two sides gave the structures before and after it. Those could stop at 0.05 eV/Å, so either may be a shelf and no true minimum.", "top_above_the_reactants_eV": {"covered": {"rev-vdW-DF2": 0.86, "r²SCAN+rVV10": 0.92, "optB88-vdW": 0.99, "RPBE": 1.34, "range": "0.48 eV, 47% of their mean size (0.13 eV without RPBE)"}, "clean": {"rev-vdW-DF2": 0.41, "r²SCAN+rVV10": 0.51, "optB88-vdW": 0.33, "RPBE": 0.13}}, "top_above_the_products_eV": {"covered": {"rev-vdW-DF2": 0.81, "r²SCAN+rVV10": 0.8, "optB88-vdW": 0.66, "RPBE": 0.42, "range": "0.39 eV, 58% of their mean size (0.15 eV without RPBE)"}, "clean": {"rev-vdW-DF2": 0.23, "r²SCAN+rVV10": 0.26, "optB88-vdW": 0.26, "RPBE": 0.36}}, "reaction_energy_eV": {"covered": {"rev-vdW-DF2": 0.05, "r²SCAN+rVV10": 0.12, "optB88-vdW": 0.34, "RPBE": 0.91, "range": "0.86 eV, 242% of their mean size (0.29 eV without RPBE)", "signs": "agree"}, "clean": {"rev-vdW-DF2": 0.18, "r²SCAN+rVV10": 0.25, "optB88-vdW": 0.07, "RPBE": -0.23}}, "rise_of_the_top_from_the_clean_face_eV": {"rev-vdW-DF2": 1.52, "r²SCAN+rVV10": 1.66, "optB88-vdW": 1.61, "RPBE": 2.5, "range": "0.98 eV, 54% of their mean size (0.14 eV without RPBE)", "signs": "agree"}, "rates": {"about": "By transition-state theory, at kT/h over the highest in free energy of the top and the two sides, with no tunnelling, diffusion or count of equivalent paths. Where two fragments meet, a constant is per site, and is to be multiplied by both coverages. The adsorbate's atoms vibrate harmonically on a rigid slab, with imaginary modes and those under 50 cm⁻¹ raised to that, which understates the entropy of what is loosely bound. They leave out the layer's own vibrations and the entropy of its arrangements.", "°C": [200, 300, 400], "forward": {"rev-vdW-DF2_zero_point_change_to_the_top_eV": -0.04, "rev-vdW-DF2_prefactor_over_the_top_at_300_°C_per_s": "3.8e+12", "log10_rate_constant_per_s": {"rev-vdW-DF2": [3.8, 5.3, 6.4], "r²SCAN+rVV10": [3.1, 4.8, 6.0], "optB88-vdW": [2.4, 4.2, 5.5], "RPBE": [-1.3, 1.2, 2.9], "range": [5.1, 4.1, 3.5], "range_without_RPBE": [1.4, 1.1, 0.9]}}, "backward": {"rev-vdW-DF2_zero_point_change_to_the_top_eV": -0.01, "rev-vdW-DF2_prefactor_over_the_top_at_300_°C_per_s": "1.8e+13", "log10_rate_constant_per_s": {"rev-vdW-DF2": [4.7, 6.2, 7.3], "r²SCAN+rVV10": [4.9, 6.4, 7.4], "optB88-vdW": [6.4, 7.6, 8.5], "RPBE": [8.8, 9.6, 10.2], "range": [4.1, 3.4, 2.9], "range_without_RPBE": [1.7, 1.4, 1.2]}}}, "in_rev-vdW-DF2": {"apart": {"Ru(CO)2*": "Ru to 4 Ru", "Ru(CO)*": "Ru to 3 Ru; C to 1 Ru", "CO*": "C to 3 Ru"}, "along_the_path": {"before": {"eV_against_the_top_on_the_structures_mesh": -0.6, "parting_Ru1–C4_Å": 2.18, "bonded": "Ru to 4 Ru; C to 2 Ru"}, "top": {"eV_against_the_top_on_the_structures_mesh": 0.0, "parting_Ru1–C4_Å": 3.26, "bonded": "Ru to 3 Ru; C to 3 Ru"}, "after": {"eV_against_the_top_on_the_structures_mesh": -0.19, "parting_Ru1–C4_Å": 3.97, "bonded": "Ru to 3 Ru; C to 1 Ru"}}, "at_the_top": {"bonds_to_the_slab_Å": {"Ru1–Ru(s)": [2.33, 2.44, 2.56], "C4–Ru(s)": [1.95, 2.42, 2.5]}, "own_bonds_Å": {"Ru1–C2": 1.95, "C2–O3": 1.15, "C4–O5": 1.17}, "bader_charge_e": -0.18, "bader_charges_e": {"Ru1": 0.23, "C2": 0.93, "O3": -1.04, "C4": 0.75, "O5": -1.06}, "work_function_eV": {"the_layer_alone": 6.34, "with_it": 6.39}, "wavenumbers_cm-1": "132i 43 66 92 109 158 184 208 329 330 333 389 396 1837 1999", "to_the_nearest_spectators_Å": ["C4–C(l) 2.82", "C4–C(l) 2.88", "O3–O(l) 3.17"], "structure_Å": "Ru1 0.00 0.00 1.70; C2 0.03 -1.03 3.35; O3 0.08 -1.66 4.31; C4 3.26 -0.14 1.57; O5 3.06 -0.04 2.72; Ru(s) 1.55 -0.66 -0.07; Ru(s) 0.15 1.81 -0.11; Ru(s) -1.33 -0.68 -0.09; Ru(s) 4.17 -0.62 -0.08; Ru(s) 2.86 1.75 -0.02; C(l) 4.21 2.50 1.42; C(l) 2.92 -2.98 1.87; O(l) 0.18 -4.32 2.58"}}, "doubts": ["Some of these results are doubtful; see the notes after them."], "notes_on_the_results": {"doubts": ["In rev-vdW-DF2 2 of 5 starts of Ru(CO)2* didn't stay as they were. The lowest of those bonded to a spectator, or changed or pushed off one, 0.39 eV below the given state, which may be short-lived.", "Ru(CO)2* on the clean face has a ligand that touches its Ru only by another atom than the usual C, which is 2.55 Å away.", "In rev-vdW-DF2 3 of 5 starts of Ru(CO)* didn't stay as they were. The lowest of those bonded to a spectator, or changed or pushed off one, 0.25 eV below the given state, which may be short-lived."]}, "run_times": ["a search for a fragment's layers with the learned potential PET-MAD (104 atoms): 2,716 s on 16 vCPUs (AMD EPYC).", "anneals by molecular dynamics, and relaxations with a learned potential, and not DFT (80 atoms): 136 s on one shared H100.", "relaxations with a learned potential, and not DFT (80 atoms): 2 s on one shared H100.", "rev-vdW-DF2 relaxation of a slab in our DFT code, 4 runs (80 atoms): 74 to 128 s each on 16 vCPUs (AMD EPYC).", "rev-vdW-DF2 single point on a slab in our DFT code, with a search for lower electronic states, 4 runs (80 to 85 atoms): 51 to 268 s each on 16 vCPUs (AMD EPYC, Intel Xeon).", "a search for a fragment's poses with the learned potential PET-MAD (69 atoms): 247 s on 16 vCPUs (AMD EPYC).", "a search for a step's saddles with the learned potential PET-MAD, 2 runs (69 to 85 atoms): 412 to 2,377 s each on 16 vCPUs (AMD EPYC, Intel Xeon).", "a search for a fragment's poses among spectators with the learned potential PET-MAD (85 atoms): 272 s on 16 vCPUs (AMD EPYC).", "rev-vdW-DF2 search for a saddle and its ends in our DFT code, with the learned potential PET-MAD choosing the steps (85 atoms): 7,353 s on 16 vCPUs (Intel Xeon).", "r²SCAN+rVV10 single point on a slab in our DFT code, with a search for lower electronic states, 2 runs (80 to 85 atoms): 245 to 266 s each on 16 vCPUs (AMD EPYC, Intel Xeon).", "optB88-vdW single point on a slab in our DFT code, with a search for lower electronic states, 2 runs (80 to 85 atoms): 61 to 63 s each on 16 vCPUs (AMD EPYC).", "RPBE single point on a slab in our DFT code, with a search for lower electronic states, 2 runs (80 to 85 atoms): 66 to 159 s each on 16 vCPUs (AMD EPYC, Intel Xeon).", "rev-vdW-DF2 force constants of an adsorbate by finite differences in our DFT code (85 atoms): 1,091 s on 16 vCPUs (Intel Xeon)."]}